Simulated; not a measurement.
{"series": "Reduction of Pt(IV) with 2 × chloride, at a net charge of q, to Pt(II), with a proton for each electron", "what_changes": "the net charge q, by protons", "about": "These values are gathered from the members' own records, and the series may have further members that aren't given here. A pair of members is compared in the methods that have both. The methods disagree on it if two put it in opposite orders, each by more than any stated margin, and it's otherwise too close to tell if one is within that margin. Signs are counted likewise. A percentage is null where the mean size is within the margin. Agreement between methods doesn't show that they're right.", "quantities": [{"quantity": "standard potential against the hydrogen electrode, in V, with 12 outer waters", "methods_and_checks": ["Single points in def2-TZVPD and SMD water, with any CCSD(T) in a local approximation (DLPNO) and near its basis limit, on B3LYP-D4's structures and vibrations of the lowest forms that a learned potential proposed, at 25 °C. Any CCSD(T) has ωB97M-V's outer waters. All methods share their arrangements, which scatter by about 6 kJ/mol a solute, so small differences between members may be chance. Against 76 potentials that were measured, or follow from measured constants, ωB97M-V's values with 12 outer waters were 0.20 V off on average (34% of their mean size), with a mean error of +0.12. The other methods' average misses were: PBE0-D3(BJ) 0.19, r²SCAN-D4 0.31, CCSD(T) 0.08 (on 12). Between like-charged cases that differ only in the ion or the ligand, the 104 changes were off by 35% of their measured mean size, and 96% of the 83 of 0.2 V or more had the right sign. Within one oxidation state, the 46 changes were off by 14% of their measured mean size, and 100% of the 35 of 0.2 V or more had the right sign. The check of ωB97M-V, whose marks were 0.3 V, 50% and 85%, was passed."], "members": [{"member": "q = 0", "note": "[PtCl₂(OH)₂(H₂O)₂] + 2 H⁺ + 2 e⁻ ⇌ [PtCl₂(H₂O)₂] + 2 H₂O.", "ωB97M-V": 1.15, "PBE0-D3(BJ)": 1.12, "r²SCAN-D4": 0.83, "CCSD(T)": 1.11}, {"member": "q = −1", "note": "[PtCl₂(OH)₃(H₂O)]⁻ + 2 H⁺ + 2 e⁻ ⇌ [PtCl₂(OH)(H₂O)]⁻ + 2 H₂O.", "ωB97M-V": 1.05, "PBE0-D3(BJ)": 1.09, "r²SCAN-D4": 0.77, "CCSD(T)": 1.02}, {"member": "q = −2", "note": "[PtCl₂(OH)₄]²⁻ + 2 H⁺ + 2 e⁻ ⇌ [PtCl₂(OH)₂]²⁻ + 2 H₂O.", "ωB97M-V": 1.01, "PBE0-D3(BJ)": 1.03, "r²SCAN-D4": 0.73, "CCSD(T)": 0.97}], "agreement": {"margin": 0.05, "all methods": {"on_each_member's_sign": {"agree": 3, "disagree": 0}, "on_each_pair's_order": {"agree": 1, "disagree": 0, "too_close_to_tell": 2}}, "PBE0-D3(BJ) against ωB97M-V": {"on_each_member's_sign": {"agree": 3, "disagree": 0}, "on_each_pair's_order": {"agree": 1, "disagree": 0, "too_close_to_tell": 2}, "mean_difference": 0.01, "mean_absolute_difference_as_percent_of_the_mean_size": 2.8, "mean_absolute_difference_in_changes_between_members_as_percent_of_their_mean_size": 50.0}, "r²SCAN-D4 against ωB97M-V": {"on_each_member's_sign": {"agree": 3, "disagree": 0}, "on_each_pair's_order": {"agree": 2, "disagree": 0, "too_close_to_tell": 1}, "mean_difference": -0.293, "mean_absolute_difference_as_percent_of_the_mean_size": 27.4, "mean_absolute_difference_in_changes_between_members_as_percent_of_their_mean_size": 28.6}, "CCSD(T) against ωB97M-V": {"on_each_member's_sign": {"agree": 3, "disagree": 0}, "on_each_pair's_order": {"agree": 2, "disagree": 0, "too_close_to_tell": 1}, "mean_difference": -0.0367, "mean_absolute_difference_as_percent_of_the_mean_size": 3.4, "mean_absolute_difference_in_changes_between_members_as_percent_of_their_mean_size": 7.1}}}, {"quantity": "standard potential against the hydrogen electrode, in V, with no outer waters", "methods_and_checks": ["Single points in def2-TZVPD and SMD water, with any CCSD(T) in a local approximation (DLPNO) and near its basis limit, on B3LYP-D4's structures and vibrations of the lowest forms that a learned potential proposed, at 25 °C. Each species' form was chosen by ωB97M-V, allowing for outer waters, and so needn't be its lowest without them, or in another method. Against 76 potentials that were measured, or follow from measured constants, ωB97M-V's values with no outer waters were 0.47 V off on average (83% of their mean size), with a mean error of +0.43. The other methods' average misses were: PBE0-D3(BJ) 0.36, r²SCAN-D4 0.27, LC-ωPBE-D3(BJ) 0.44, CCSD(T) 0.29 (on 12). Between like-charged cases that differ only in the ion or the ligand, the 104 changes were off by 29% of their measured mean size, and 99% of the 83 of 0.2 V or more had the right sign. Within one oxidation state, the 46 changes were off by 18% of their measured mean size, and 100% of the 35 of 0.2 V or more had the right sign. The check of ωB97M-V, whose marks were 0.3 V, 50% and 85%, was missed."], "members": [{"member": "q = 0", "note": "[PtCl₂(OH)₂(H₂O)₂] + 2 H⁺ + 2 e⁻ ⇌ [PtCl₂(H₂O)₂] + 2 H₂O.", "ωB97M-V": 1.24, "PBE0-D3(BJ)": 1.18, "r²SCAN-D4": 0.9, "LC-ωPBE-D3(BJ)": 1.23, "CCSD(T)": 1.21}, {"member": "q = −1", "note": "[PtCl₂(OH)₃(H₂O)]⁻ + 2 H⁺ + 2 e⁻ ⇌ [PtCl₂(OH)(H₂O)]⁻ + 2 H₂O.", "ωB97M-V": 1.18, "PBE0-D3(BJ)": 1.13, "r²SCAN-D4": 0.86, "LC-ωPBE-D3(BJ)": 1.17, "CCSD(T)": 1.15}, {"member": "q = −2", "note": "[PtCl₂(OH)₄]²⁻ + 2 H⁺ + 2 e⁻ ⇌ [PtCl₂(OH)₂]²⁻ + 2 H₂O.", "ωB97M-V": 1.07, "PBE0-D3(BJ)": 1.03, "r²SCAN-D4": 0.76, "LC-ωPBE-D3(BJ)": 1.06, "CCSD(T)": 1.03}], "agreement": {"margin": 0.05, "all methods": {"on_each_member's_sign": {"agree": 3, "disagree": 0}, "on_each_pair's_order": {"agree": 2, "disagree": 0, "too_close_to_tell": 1}}, "PBE0-D3(BJ) against ωB97M-V": {"on_each_member's_sign": {"agree": 3, "disagree": 0}, "on_each_pair's_order": {"agree": 2, "disagree": 0, "too_close_to_tell": 1}, "mean_difference": -0.05, "mean_absolute_difference_as_percent_of_the_mean_size": 4.3, "mean_absolute_difference_in_changes_between_members_as_percent_of_their_mean_size": 11.8}, "r²SCAN-D4 against ωB97M-V": {"on_each_member's_sign": {"agree": 3, "disagree": 0}, "on_each_pair's_order": {"agree": 2, "disagree": 0, "too_close_to_tell": 1}, "mean_difference": -0.323, "mean_absolute_difference_as_percent_of_the_mean_size": 27.8, "mean_absolute_difference_in_changes_between_members_as_percent_of_their_mean_size": 17.6}, "LC-ωPBE-D3(BJ) against ωB97M-V": {"on_each_member's_sign": {"agree": 3, "disagree": 0}, "on_each_pair's_order": {"agree": 3, "disagree": 0}, "mean_difference": -0.01, "mean_absolute_difference_as_percent_of_the_mean_size": 0.9, "mean_absolute_difference_in_changes_between_members_as_percent_of_their_mean_size": 0.0}, "CCSD(T) against ωB97M-V": {"on_each_member's_sign": {"agree": 3, "disagree": 0}, "on_each_pair's_order": {"agree": 3, "disagree": 0}, "mean_difference": -0.0333, "mean_absolute_difference_as_percent_of_the_mean_size": 2.9, "mean_absolute_difference_in_changes_between_members_as_percent_of_their_mean_size": 5.9}}}]}